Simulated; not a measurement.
{"formula": "Sn2S3", "space_group": "Pnma", "property": "relaxed structure and ground state", "method": {"name": "PBEsol", "program": "dft", "in_general": "The crystal is relaxed with density functional theory in a plane-wave PAW code, using PBEsol, a GGA functional, with spin. DFT starts from a learned potential's guess (PET-MAD or PET-OMat) where that lies near the starting structure, and from the starting structure too where the guess goes far. A few collinear magnetic orders are tried wherever a moment survives, and the relaxation keeps the starting symmetry unless such an order lowers it. All this is at 0 K, for perfectly ordered crystals, without zero-point energy, spin–orbit coupling, a Hubbard U or long-range dispersion forces."}, "values": {"volume_Å3_per_atom": 22.92, "density_g_per_cm3": 4.83, "formation_energy_eV_per_atom": -0.446, "band_gap_eV": 0.41, "least_direct_gap_eV": 0.49, "magnetic_order": "none"}, "structure": {"cell": {"a": 8.798, "b": 3.769, "c": 13.819}, "sites": [["Sn", "4c", 0.0082, 0.25, 0.1688], ["Sn", "4c", 0.1675, 0.25, 0.5512], ["S", "4c", 0.0171, 0.25, 0.3912], ["S", "4c", 0.1562, 0.25, 0.9925], ["S", "4c", 0.2918, 0.25, 0.7141]], "relaxed_in": "PBEsol", "starting_structure": "a measured one from the Crystallography Open Database", "before_relaxation": {"space_group": "Pnma", "cell": {"a": 8.878, "b": 3.751, "c": 14.02}, "sites": [["Sn", "4c", 0.0149, 0.25, 0.1694], ["Sn", "4c", 0.1649, 0.25, 0.552], ["S", "4c", 0.0195, 0.25, 0.3936], ["S", "4c", 0.1612, 0.25, 0.9952], ["S", "4c", 0.2863, 0.25, 0.7125]]}}, "measured": ["Measured at an unlisted temperature: a = 8.878 Å, b = 3.751 Å and c = 14.020 Å (Kniep et al., Acta Crystallographica B, 1982; COD 9011236). The relaxed volume is 1.9% smaller. In the measured cell, the relaxed fractional coordinates put every atom within 0.06 Å of its measured place."], "notes_on_the_results": {"notes": ["Relaxed Sn₂S₃: space group Pnma, 20 atoms in the primitive cell, 22.92 Å³ per atom, 4.83 g/cm³", "Neighbours: Sn1 has 6 S at 2.65 to 3.26 Å [2 more S at 3.62 Å]. Sn2 has 6 S at 2.50 to 2.61 Å [SnS₆ octahedron, angles 87 to 94°]. S1 has 4 Sn (1 at 2.58, 2 at 2.61 and 1 at 3.07 Å). S2 has 5 Sn (2 at 2.57, 1 at 2.76 and 2 at 3.26 Å). S3 has 3 Sn (1 at 2.50 and 2 at 2.65 Å). The shortest Sn–Sn distance is 3.77 Å.", "The strongest bonds, judged by their lengths, form chains, and the shortest contact between those is Sn–S at 3.07 Å.", "Formation energy: −0.446 eV per atom, from white Sn (space group I4_1/amd; PBEsol puts this form 26 meV per atom lower than grey Sn) and orthorhombic S₈ (space group Fddd).", "Magnetism: no moments survive from a start with parallel spins.", "Band gap (PBEsol): 0.41 eV, indirect, from a point near k = (0.13, 0.02, 0.02) to the zone-boundary point k = (0, 0.5, 0.5). The least direct gap is 0.49 eV, at a point near k = (0.01, 0, 0.4). Here k is in the reciprocal axes of the conventional cell."]}, "run_times": {"this_calculation": ["PBEsol single point (20 atoms, 20 k-points, spin-polarised): 11 s on 4 vCPUs (AMD EPYC).", "PBEsol relaxation, 2 runs (20 atoms): 5 s (84 k-points, 2 steps) and 15 s (42 k-points, 11 steps) on 16 vCPUs (AMD EPYC).", "PBEsol single point with band energies, 2 runs (20 atoms, 48 k-points): 6 s (bands at 38 k-points) and 10 s (bands at 88 k-points) on 16 vCPUs (AMD EPYC).", "PBEsol single point with band energies, 2 runs (20 atoms, 48 k-points): 15 s (bands at 5 k-points) and 27 s (bands at 32 k-points) on 4 vCPUs (Intel Xeon).", "Together these used 13 vCPU-minutes."]}}